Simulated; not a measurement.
{"formula": "FeNi14Si", "space_group": "P4/mmm", "property": "magnetocrystalline anisotropy and orbital moments", "method": {"name": "r²SCAN with spin–orbit coupling, in the projected form, by second variation, summed by tetrahedra", "program": "dft", "known_error": "On 20 ferromagnetic metals in our tests, given their measured structures and orders, it had the measured easy direction for 16 and the anisotropy constant within a factor of two for 10, but another order can reverse its sign. r²SCAN has no unique form for spins that can tilt. On 60 random magnets with small cells, in the DFT code but with smearing, older PAW data and coarser k-meshes, the spin–orbit part in its multicollinear form, which we trust less, differed from the projected form's by a median of 21%, and had the other sign for 6. In the projected form, second variation came within 10% of self-consistent runs for 56 of the 58 of those that had both."}, "notes": ["The anisotropy field is 2K/M, the magnetic hardness is √(K/μ₀M²), and the bound on the energy product is for a coercivity as large as that field.", "The anisotropy is for 0 K, and includes the dipolar energy. We haven't tested the orbital moments against measurements.", "An element's sites are numbered as they come in the structure.", "The remaining notes are on the crystal's structure and ground state.", "r²SCAN puts the magnetic metals Cr, Fe and Co too low in energy beside many of their compounds, so one that has been made can seem unstable, most of all where that element is among its competing phases.", "r²SCAN can give a metal moments that are too large, or that the real one lacks, and can choose the wrong order."], "values": {"anisotropy_constant_MJ_per_m3": 0.25, "anisotropy_energy_meV_per_magnetic_atom": 0.018, "easy_axis": "c", "direction_is_clear_of_the_k_point_error": true, "anisotropy_field_T": 0.77, "magnetic_hardness_parameter": 0.68, "bound_on_the_energy_product_kJ_per_m3": 133, "spin_magnetisation_T": 0.82, "orbital_moments_μB": {"spins along c": {"Fe": 0.051, "Ni1": 0.068, "Ni2": 0.068, "Ni3": 0.046, "Ni4": 0.026, "Ni5": 0.042, "Si": -0.002}, "spins along a": {"Fe": 0.05, "Ni1": 0.071, "Ni2": 0.067, "Ni3": 0.047, "Ni4": 0.033, "Ni5": 0.038, "Si": -0.002}}}, "structure": {"cell": {"a": 4.937, "c": 6.948}, "sites": [["Fe", "1a", 0, 0, 0], ["Ni", "1b", 0, 0, 0.5], ["Ni", "1d", 0.5, 0.5, 0.5], ["Ni", "2e", 0, 0.5, 0.5], ["Ni", "2f", 0, 0.5, 0], ["Ni", "8r", 0.2516, 0.2516, 0.2494], ["Si", "1c", 0.5, 0.5, 0]], "relaxed_in": "r²SCAN", "starting_structure": "a calculated one from the Alexandria database"}, "ground_state": {"method": "r²SCAN", "program": "dft", "energy_above_hull_meV_per_atom": 31, "magnetic_order": "ferromagnetic"}, "notes_on_the_results": {"notes": ["Spin–orbit coupling is added to the collinear state by second variation. In r²SCAN the spin moments within atomic spheres are Fe 3.13, Ni1 0.74, Ni2 0.72, Ni3 0.79, Ni4 0.61, Ni5 0.68 μB. The magnetic atoms are taken to be those of Fe, Ni1, Ni2, Ni3, Ni4 and Ni5.", "The easy axis is c. Spins at right angles to it, along a, cost 0.0176 meV per magnetic atom more, so K = 0.250 MJ/m³, to within about 0.104 from the k-points and how they are summed.", "In meV per magnetic atom, the energy along a less that along c is made of +0.0024 from spin–orbit coupling in second variation with smearing, +0.0147 from removing the smearing and +0.0005 from the dipolar fields between the atoms (without a sample's shape). Half the change in each element's spin–orbit energy is Fe −0.0038, Ni +0.0055, Si +0.0003. That splits what two elements cause together equally between them, and would add up to the first part if second order were exact. The shares leave out what removing the smearing adds, so they are at best a rough guide to which element causes the anisotropy.", "Orbital moments are means over a site's atoms, projected on orthogonalised (Löwdin) atomic orbitals, in second variation, and positive where parallel to the atom's spin.", "The dipolar part is summed over the spin density of the run without spin–orbit coupling. It leaves out each atom's field on itself, taking an atom to be all the points that lie nearest to it.", "In its projected form, r²SCAN sees the spin density only along the direction that is being tested, so a tilt of the spins away from that direction has no exchange field.", "By the DFT code's own check, the state without spin–orbit coupling may be unstable. No lower one was sought, and it could have another anisotropy.", "The finest k-mesh has 5,832 points. The directions' energies are summed on it by tetrahedra, which have no smearing but converge more slowly with the k-mesh. The density, the spin and orbital moments and the elements' shares have a Gaussian smearing of 0.1 eV. The PAW data and the cutoff, of 561 eV, are the defaults of the DFT code."]}, "run_times": {"this_property": ["r²SCAN single point (16 atoms, 216 k-points, spin-polarised): 37 s on 8 vCPUs (Intel Xeon).", "NumPy and SciPy, dipolar sum over the spin density: 8 s on 8 vCPUs (Intel Xeon).", "r²SCAN single point with force-theorem magnetic anisotropy, continued from the converged state, 2 runs (16 atoms, 216 k-points, spin-polarised): 4.6 min (1,728-point k-mesh for the non-self-consistent bands) and 8.9 min (5,832-point k-mesh for the non-self-consistent bands) on 8 vCPUs (Intel Xeon).", "Together these used 1.9 vCPU-hours."]}}